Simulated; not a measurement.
{"material": "amorphous Ge₃₅Ga₇Se₅₈", "family": "infrared chalcogenide glasses", "design": {"base": "Se", "second": "Ga", "second_percent": 7, "third": "Ge", "third_percent": 35, "fourth": null, "fourth_percent": 0}, "nominal_atomic_percent": {"Ga": 7.0, "Ge": 35.0, "Se": 58.0}, "method": "A learned potential (a NEP) cooled 6 melts of about 100 atoms (starting temperature 1200 K) at 0.7 K/ps, under 0.3 GPa, and another, PET-MAD, annealed them. r²SCAN+rVV10 then relaxed each glass's atoms and volume at 0 K. The melts were cooled under a load, which was chosen to bring six trial glasses near their measured densities. So fast a quench leaves more disorder than a real glass has, and the composition may really crystallise or unmix. VASP then calculated the cells in r²SCAN+rVV10 at one k-point, without spin. A cell counts as relaxed if no force is over 0.15 eV/Å. A learned potential proposes how the ions follow a strain or a field, and directions in which it slides are pinned. That can leave one cell's modulus a fifth too high. The moduli are Voigt's averages, an upper bound. Neighbours are counted within 0.4 Å of the sum of their covalent radii but not across four-membered rings, and their means are over the atoms. The mean bond length averages each kind of bond's median. The formation energy is from the elements' crystals and molecules, whose runs had their own cutoff and k-meshes, with no correction. The electrons' responses are plain r²SCAN's. The spectrum is of independent electrons on a finer mesh, with the empty bands raised by HSE06's shift. Tauc's line is fitted where α is 100,000 to 400,000 per cm. The index is at 1550 nm, from that spectrum alone. The index leaves out the defects' absorption, below the Tauc gap or under 0.25 eV in r²SCAN. A nearly gapless cell's index can be a fifth from the others'.", "check_against_measurements": {"summary": "Against measurements on chalcogenide films and glasses, this method's mean error, and its root-mean-square error in a change, were: density 3% low and 4% (32 cases, and 1 with no value); Young's modulus 14% low and 20% (32 cases); index 7% high and 11% (18 cases); dielectric constant κ 4% high and 24% (8 cases, and 2 with no value); Tauc gap 22% low and 29% (27 cases). Over amorphous materials of all sorts, they were 1% high and 2% for 50 bond lengths, and 1% high and 13% for 53 coordination numbers. Between like materials the Tauc gap did no better than predicting no change. There were too few cases to judge dielectric constant κ. No formation energy or thermal conductivity was compared.", "properties": {"density": {"bar": "met", "least_change_taken_as_resolved": "10%"}, "Young's modulus": {"bar": "missed, with an error in a change of 20%, against a bar of 13% and 44% for predicting no change", "least_change_taken_as_resolved": "22%"}, "refractive index": {"bar": "missed, with an error in a change of 11%, against a bar of 3.5% and 22% for predicting no change", "least_change_taken_as_resolved": "13%"}, "mean bond length": {"bar": "missed, with an error in a change of 2.7% among films, against a bar of 2% and 22% for predicting no change", "least_change_taken_as_resolved": "4%"}, "mean coordination number": {"bar": "missed, with an error in a change of 13% (15% among films), against a bar of 10% and 69% for predicting no change", "least_change_taken_as_resolved": "17%"}}, "failed": {"Tauc gap, between like materials": "an error in a change of 29%, against a bar of 9% and 24% for predicting no change"}}, "remarks": ["Tauc's line is fitted to the cells' mean r²SCAN spectrum of independent electrons, raised by that much, where α is 100,000 to 400,000 cm⁻¹."], "density_g_per_cm3": {"mean": 4.542, "standard_error": 0.033, "cells": 6}, "youngs_modulus_gpa": {"mean": 24.501, "standard_error": 1.402, "cells": 6}, "refractive_index": {"mean": 2.853, "standard_error": 0.03, "cells": 4}, "static_dielectric_constant": {"mean": 14.575, "standard_error": 0.956, "cells": 4}, "tauc_gap_ev": {"mean": 1.279, "standard_error": 0.055, "cells": 4}, "mean_coordination": {"mean": 2.878, "standard_error": 0.032, "cells": 6}, "mean_bond_length_angstrom": {"mean": 2.431, "standard_error": 0.008, "cells": 6}, "formation_energy_ev_per_atom": {"mean": -0.242, "standard_error": 0.003, "cells": 6}, "reuss_lower_bound_on_youngs_modulus_gpa": 23.133, "neighbours": {"Ga": {"Ge": {"number": 0.048, "median_distance_angstrom": 2.541}, "Se": {"number": 3.952, "median_distance_angstrom": 2.424}}, "Ge": {"Ge": {"number": 0.478, "median_distance_angstrom": 2.514}, "Se": {"number": 3.067, "median_distance_angstrom": 2.425}}, "Se": {"Ga": {"number": 0.48, "median_distance_angstrom": 2.424}, "Ge": {"number": 1.853, "median_distance_angstrom": 2.425}}}, "spectrum": {"note": "Near and below the gap it includes the defect states that so fast a quench leaves.", "photon_energy_ev": [0.3, 0.8, 1.3, 1.8, 2.3, 2.8, 3.3, 3.8, 4.3], "epsilon_2": [0.0, 0.0, 0.102, 1.5, 3.69, 5.259, 6.782, 8.261, 9.263]}, "notes_on_the_results": {"remarks": ["HSE06's highest filled and lowest empty levels at Γ, which may be a defect's, lie 1.31, 1.50, 1.40, 1.30 eV apart in the cells. It puts the six levels on each side of the gap 0.47 eV further apart, on average, than r²SCAN does.", "The cells' own indices are 2.822, 2.913, 2.783, 2.894, and those cells' mean density is 4.542 g/cm³."]}, "run_times": ["melt and quench on a learned NEP in LAMMPS, and an anneal on PET-MAD-S 1.6, 6 runs (96 to 101 atoms): 868 to 971 s each on 4 vCPUs (Intel Xeon).", "r²SCAN+rVV10 relaxation in VASP, 6 runs (96 to 101 atoms): 441 to 1,536 s each on 16 vCPUs (AMD EPYC, Intel Xeon).", "r²SCAN response to a field in VASP, 4 runs (96 to 101 atoms): 1,133 to 2,380 s each on 16 vCPUs (AMD EPYC, Intel Xeon).", "r²SCAN+rVV10 force constants in VASP, 4 runs (96 to 101 atoms): 408 to 703 s each on 16 vCPUs (AMD EPYC, Intel Xeon).", "r²SCAN+rVV10 elastic constants in VASP, 6 runs (96 to 101 atoms): 659 to 1,231 s each on 16 vCPUs (AMD EPYC, Intel Xeon).", "HSE06 levels in VASP, 4 runs (96 to 101 atoms): 119 to 208 s each on 16 vCPUs (AMD EPYC, Intel Xeon).", "r²SCAN optical spectrum in VASP, 4 runs (96 to 101 atoms): 327 to 1,011 s each on 16 vCPUs (AMD EPYC, Intel Xeon)."]}